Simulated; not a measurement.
{"formula": "Ga2O3", "space_group": "C2/m", "property": "the elastic constants, and the bulk, shear and Young's moduli", "method": {"name": "small strains, starting from the crystal as relaxed in AM05", "program": "VASP 6.6.1", "run_in": "AM05", "as_run": ["VASP strained the relaxed crystal, in AM05."], "in_general": "The cell is strained slightly along each independent direction, its atoms are relaxed, and the elastic constants are read from the stresses, in the ground state's own method and magnetic order. The moduli are Hill's means for a dense polycrystal at 0 K. They say how a perfect crystal gives at first, and nothing of when it yields or breaks. Our DFT code, VASP or ABINIT gives the forces and stresses, and our own scripts fit the constants to them. Outside our DFT code they also relax the atoms, and they correct VASP's stress for its cutoff."}, "notes": ["VASP strained the relaxed crystal, in AM05."], "values": {"bulk_modulus_in_GPa": 165, "shear_modulus_in_GPa": 72, "Young's_modulus_in_GPa": 189}, "structure": {"cell": {"a": 12.319, "b": 3.053, "c": 5.82, "beta": 103.75}, "sites": [["Ga", "4i", 0.0902, 0, 0.2949], ["Ga", "4i", 0.3414, 0, 0.1855], ["O", "4i", 0.1643, 0, 0.6095], ["O", "4i", 0.1735, 0, 0.0636], ["O", "4i", 0.4962, 0, 0.7566]], "relaxed_in": "AM05", "starting_structure": "a measured one from the Crystallography Open Database"}, "notes_on_the_results": {"notes": ["Elastic constants in GPa (atoms relaxed under strains of about 1%, x along a and y in the plane of a and b): C₁₁ = 217, C₁₂ = 114, C₁₃ = 126, C₂₂ = 326, C₂₃ = 76.2, C₃₃ = 324, C₄₄ = 49.4, C₅₅ = 66.1, C₆₆ = 92.2, C₁₅ = −17.3, C₂₅ = 11.8, C₃₅ = 7.3, C₄₆ = 17.6.", "A polycrystal, by Hill's mean: bulk modulus 165 GPa, shear modulus 72.0 GPa, Young's modulus 189 GPa, Poisson's ratio 0.31."]}, "run_times": {"this_calculation": ["The learned potential PET-OMat, finite-difference Hessian to precondition DFT's relaxation, 9 runs (10 atoms): 9 to 12 s each on 4 vCPUs, summing to 89 s.", "VASP, AM05 relaxation in a fixed cell for the elastic constants, 9 runs (10 atoms, 200 k-points): from 51 s (2 steps) to 2.7 min (3 steps) on 16 vCPUs, summing to 15 min.", "Together these used 4.2 vCPU-hours."]}}